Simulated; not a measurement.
{"formula": "KErTe2", "space_group": "R-3m", "property": "surface energy and band edges", "of": {"face": "(0 0 0 1)", "termination": "half a plane of K, with Te at 2.35 Å beneath it as cut"}, "method": {"name": "r²SCAN+rVV10 on a slab, with HSE06 for the band edges that are marked so", "program": "our DFT code", "known_error": "In our tests on ten faces, ionisation energies were on average 0.4 eV off in HSE06 and 0.8 in r²SCAN, and up to 1.1 and 1.7 too low (MgO), and seven faces' affinities 0.3 and 0.4 eV off on average, and up to 0.9 and 1.2; the surface energy is untested."}, "notes": ["The cut leaves half of one plane on each side, and a face that ends in a whole plane can have very different values.", "The cut breaks 17.7 K–Te (3.47 Å) bonds per nm², for the two new faces together.", "The band edges leave out the 4f levels of Er, which may really lie in the gap and set the ionisation energy or the affinity.", "The slab is bare and stoichiometric. A learned potential (PET-OMat) chose its cut and starting positions, from which r²SCAN+rVV10 relaxed it, with its middle held. A reconstruction may have been missed.", "The remaining notes are on the crystal's structure and ground state.", "Er is calculated as trivalent, with its 4f electrons held in the core, so their moment and levels are left out. Its PAW file is pslibrary's, regenerated with an added f projector that was set by agreement with VASP.", "The gap in r²SCAN+rVV10 is typically 20 to 30% too narrow, by our tests.", "With spin–orbit coupling a gap in r²SCAN+rVV10 is usually too narrow, so it needn't be nearer the real one than the gap without.", "The ground state's values with spin–orbit coupling are our DFT code's without it, plus the changes that VASP finds in r²SCAN, since our DFT code can't add it with our PAW files that hold 4f electrons in the core."], "caution": "The crystal's structure or ground state is in some doubt; see the notes after the results.", "structure": {"cell": {"a": 4.42, "c": 24.286}, "sites": [["K", "3a", 0, 0, 0], ["Er", "3b", 0, 0, 0.5], ["Te", "6c", 0, 0, 0.2365]], "relaxed_in": "r²SCAN+rVV10", "starting_structure": "a measured one from the Crystallography Open Database", "slab": {"atoms": 24, "thickness_A": 24.3, "surface_cell": {"a": 4.42, "b": 7.66, "gamma": 90.0}}}, "values": {"surface_energy_J_per_m2": 0.53, "ionisation_energy_eV": 1.87, "electron_affinity_eV": 0.29, "ionisation_energy_hse06_eV": 2.07, "electron_affinity_hse06_eV": 0.12, "tensile_surface_stress_averaged_over_directions_N_per_m": -0.1, "outer_atoms_move_out_from_slab_middle_A": {"K": -0.38}}, "ground_state": {"method": "r²SCAN+rVV10", "program": "our DFT code", "energy_above_hull_meV_per_atom": 0, "magnetic_order_without_4f_moments": "none"}, "notes_on_the_results": {"notes": ["The values leave out spin–orbit coupling, which takes the crystal's gap from 1.58 to 1.27 eV, and can move both band edges.", "The remaining notes are on the crystal's structure and ground state.", "The ground state's band edges weren't searched for again with spin–orbit coupling, so its gap with that may be too wide."]}, "run_times": {"this_property": ["The learned potential PET-OMat, first guess at the structure, which DFT may not use (4 atoms): 9 s on 4 vCPUs (AMD EPYC).", "The learned potential PET-OMat, screening and relaxations of candidate slabs, 3 runs (at most 128 atoms): from 21 s (1 face) to 1.9 min (13 faces) on 16 vCPUs (AMD EPYC), summing to 2.9 min.", "Our DFT code, r²SCAN+rVV10 relaxation in a fixed cell, 2 runs (cell with vacuum): 25 s (16 atoms, 12 k-points, 5 steps) and 48 s (20 atoms, 8 k-points, 4 steps) on 4 vCPUs.", "Our DFT code, r²SCAN+rVV10 relaxation in a fixed cell, 4 runs (cell with vacuum): from 20 s (24 atoms, 12 k-points, 4 steps) to 96 s (48 atoms, 4 k-points, 5 steps) on 16 vCPUs, summing to 2.7 min.", "Our DFT code, r²SCAN+rVV10 single point, 8 runs: from 8 s (8 atoms, 45 k-points) to 44 s (16 atoms, 15 k-points, cell with vacuum) on 4 vCPUs, summing to 3.6 min.", "Our DFT code, r²SCAN+rVV10 single point, 4 runs (cell with vacuum): from 8 s (24 atoms, 15 k-points) to 31 s (48 atoms, 9 k-points) on 16 vCPUs, summing to 81 s.", "Our DFT code, r²SCAN+rVV10 single point with band energies, 3 runs (cell with vacuum): from 26 s (24 atoms, 15 k-points, bands at 26 k-points) to 51 s (48 atoms, 9 k-points, bands at 20 k-points) on 16 vCPUs (AMD EPYC), summing to 1.9 min.", "Our DFT code, r²SCAN+rVV10 single point with band energies, 2 runs (4 atoms, bands at 1 k-point): 6 s (50 k-points) and 7 s (75 k-points) on 4 vCPUs (Intel Xeon).", "Our DFT code, HSE06 single point with band energies (4 atoms, 75 k-points, bands at 1 k-point): 25 s on 16 vCPUs (Intel Xeon).", "Our DFT code, HSE06 single point, 3 runs (cell with vacuum): from 7.2 min (16 atoms, 6 k-points) to 1.9 h (32 atoms, 4 k-points) on 16 vCPUs (Intel Xeon), summing to 2.1 h.", "Together these used 37 vCPU-hours.", "These runs were for 3 cuts of its faces together."]}}